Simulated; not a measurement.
{"formula": "NbRhP", "space_group": "P-62m", "property": "electric field gradients and quadrupole couplings", "method": {"name": "r²SCAN", "program": "dft", "known_error": "In our tests on 74 crystals, 83 quadrupole couplings of various elements lay typically 10% from the measured ones, and within 25% four times in five, though small ones can be far off."}, "notes": ["The gradients are for atoms at rest. Vzz is the tensor's principal value of largest size. A coupling is the size of eQVzz/h, for the isotope's tabulated quadrupole moment Q (Stone, IAEA, INDC(NDS)-0833, 2021). A site's number counts its element's sites in the structure's order."], "caution": "Some of these results are doubtful; see the notes after them.", "values": {"sites": {"Nb": {"Vzz_1e21_V_per_m2": -8.33, "asymmetry": 0.09, "Vzz_axis": "at right angles to c (towards a neighbouring P)", "isotope": "93Nb", "quadrupole_coupling_size_MHz": 64.5, "highest_NQR_line_MHz": 10.7}, "Rh": {"Vzz_1e21_V_per_m2": -4.73, "asymmetry": 0.48}, "P1": {"Vzz_1e21_V_per_m2": 3.7, "asymmetry": 0.0}, "P2": {"Vzz_1e21_V_per_m2": 0.47, "asymmetry": 0.0}}}, "structure": {"cell": {"a": 6.255, "c": 3.793}, "sites": [["Nb", "3f", 0.4021, 0, 0], ["Rh", "3g", 0.7339, 0, 0.5], ["P", "1a", 0, 0, 0], ["P", "2d", "1/3", "2/3", 0.5]], "relaxed_in": "r²SCAN", "starting_structure": "a calculated one from the Open Quantum Materials Database"}, "ground_state": {"method": "r²SCAN", "program": "dft", "energy_above_hull_meV_per_atom": 26, "magnetic_order": "none"}, "notes_on_the_results": {"notes": ["Among the atoms of Nb, Vzz lies along 3 different directions.", "By Löwdin's projections, Nb's d orbitals hold 4.38 electrons, and dxy + dx²−y² − (dxz + dyz)/2 − dz² is −0.20, with z along the axis of Vzz. These counts move charge from anions to cations, so they compare only between sites with like neighbours, and to about 0.03 electron. A positive imbalance makes Vzz more positive, but uneven p orbitals, which aren't counted, often outweigh it.", "At Rh, P1 and P2, a coarser mesh of k-points may change the gradient by up to a quarter, or by 0.04 × 10²¹ V/m² where it is small.", "The remaining notes are on the crystal's structure and ground state.", "The crystal lies 26 meV per atom above another structure of this formula, one from the Materials Project in space group Pnma."]}, "run_times": {"this_property": ["r²SCAN single point with electric field gradients (9 atoms, 3,718 k-points): 17 s on 16 vCPUs (AMD EPYC).", "r²SCAN single point with electric field gradients (9 atoms, 1,700 k-points): 39 s on 4 vCPUs (Intel Xeon).", "r²SCAN single point (9 atoms, 832 k-points): 34 s on 4 vCPUs (Intel Xeon).", "Together these used 9.4 vCPU-minutes."]}}